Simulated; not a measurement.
{"formula": "Pr2USe5", "space_group": "Pnma", "property": "magnetic ground state among collinear orders", "method": {"name": "r²SCAN+rVV10", "program": "our DFT code", "known_error": "On compounds of Ce, Yb and the actinides in our tests, it told rightly whether a magnet has a net moment or is an antiferromagnet in 29 of 41, and gave moments to 30 of 43 that have no magnetic order. Its competing phases and elements may have used any of our builds. Put on one zero, their energies agreed within 0.13 meV per atom in nine of ten, but about one magnetic run in fifty ended in another state."}, "notes": ["The moments are spins alone, and a site's is that within a sphere whose radius is about 0.4 of its atom's shortest bond.", "A label such as Se4 counts that element's sites, in the structure's order.", "The values with spin–orbit coupling rest on a further run, with no atom moved and the spins started along c. All the others leave it out. That run, and the one without it on the same k-points, are VASP's in r²SCAN, since our DFT code can't add it with our PAW files that hold 4f electrons in the core. VASP's hold them there too. A small change in an actinide's spin doesn't show that the coupling matters little.", "Pr is calculated as trivalent, with its 4f electrons held in the core, so their moment and levels are left out. Its PAW file is pslibrary's, regenerated with an added f projector that was set by agreement with VASP.", "A partly filled 5f shell has several states in r²SCAN, and a calculation can end in one that is up to 0.1 eV per atom above the lowest, with another gap and another ranking of the magnetic orders.", "The moments on uranium are the spins alone, without the orbital moment, which opposes the spin and is usually as large or larger. The real moments on uranium, and their order, may be quite different, or they may vanish.", "r²SCAN puts the filled 5f levels of uranium too high and the empty ones too low, so the real gap may be much wider than r²SCAN's."], "caution": "Some of these results are doubtful; see the notes after them.", "values": {"magnetic_order_without_4f_moments": "antiferromagnetic", "kind_of_order_is_decided_in_this_method": false, "net_moment_without_4f_moments_μB_per_formula_unit": 0.0, "site_moments_without_4f_moments_μB": {"U": [1.95, -1.95], "Se4": [0.04, -0.04]}, "with_spin_orbit": {"sizes_of_spin_moments_without_4f_moments_μB": {"U": 1.87}, "net_spin_moment_without_4f_moments_μB_per_formula_unit": 0.08}, "without_it_on_the_same_k_points": {"sizes_of_spin_moments_without_4f_moments_μB": {"U": 1.95}, "net_spin_moment_without_4f_moments_μB_per_formula_unit": 0.0}, "list_of_orders": [{"order": "the ground state's order (spins opposed in none of the U–U pairs at 4.42 Å and all at 6.78 Å)", "energy_meV_per_magnetic_atom": -0.7}, {"order": "spins opposed in none of the U–U pairs at 4.42 Å and half at 6.78 Å", "energy_meV_per_magnetic_atom": -0.4}, {"order": "parallel spins", "energy_meV_per_magnetic_atom": 0}, {"order": "spins opposed in half of the U–U pairs at 4.42 Å and none at 6.78 Å", "energy_meV_per_magnetic_atom": 4.3}, {"order": "spins opposed in all of the U–U pairs at 4.42 Å and none at 6.78 Å", "energy_meV_per_magnetic_atom": 7.2}]}, "structure": {"cell": {"a": 12.394, "b": 8.493, "c": 7.883}, "sites": [["Pr", "8d", 0.1775, 0.0006, 0.0249], ["U", "4c", 0.4895, 0.25, 0.0752], ["Se", "4c", 0.2147, 0.25, 0.3043], ["Se", "4c", 0.3152, 0.25, 0.8304], ["Se", "4c", 0.4993, 0.25, 0.4575], ["Se", "8d", 0.094, 0.0437, 0.6647]], "relaxed_in": "r²SCAN+rVV10", "starting_structure": "a calculated one from the Materials Project"}, "ground_state": {"method": "r²SCAN+rVV10", "program": "our DFT code", "energy_above_hull_meV_per_atom": 0}, "notes_on_the_results": {"notes": ["By their coarse meshes of k-points, the list's energies can be several meV off.", "The magnetic order is undecided, since the lowest states are too close to rank with confidence. One of them has a net moment of 2.0 μB per formula unit, and the values are for another. Spins are parallel out to 4.42 Å, and opposed in all of the U–U pairs at 6.78 Å and in none at 7.88 Å. The spins form alternating (100) layers, 6.2 Å apart.", "This is the lowest state found from ten collinear starts. The list's distances and energies, per U, are from rougher runs with fewer k-points, on the structure relaxed from parallel spins. With the full k-points, and relaxed only where that promised a gain, this state lies 0.7 meV per U below parallel spins. Relaxing this order promised next to no gain, so its structure is the one to which the parallel start relaxed. The gap depends on the order: in r²SCAN+rVV10 and on the same k-points, another state, with a net moment of 2.0 μB per formula unit, has a gap that is 0.09 eV narrower. The list leaves out further states, from +4.4 up.", "A further run in VASP shows that spin–orbit coupling may open, close or invert a gap in the ground state."]}}